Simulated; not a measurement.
{"formula": "Cs2HgNpBr6", "space_group": "Pmmn", "property": "magnetic ground state among collinear orders", "method": {"name": "r²SCAN+U (U = 1 eV on Np)", "program": "dft", "known_error": "Our tests don't give its error for the magnetic order of a compound of Np or Pu, and it can choose the wrong order, or give one to a crystal that really has none."}, "notes": ["The moments are spins alone, and a site's is that within a sphere whose radius is about 0.4 of its atom's shortest bond.", "A label such as Br2 counts that element's sites, in the structure's order.", "The values with spin–orbit coupling rest on a further run, with no atom moved and the spins started along c. All the others leave it out. A small change in an actinide's spin doesn't show that the coupling matters little.", "The moments on neptunium are the spins alone, without the orbital moment, which opposes the spin and is usually as large or larger. The real moments on neptunium, and their order, may be quite different, or they may vanish."], "caution": "Some of these results are doubtful; see the notes after them.", "structure": {"origin_choice": 2, "cell": {"a": 7.847, "b": 11.845, "c": 10.497}, "sites": [["Cs", "4e", 0.25, 0.0209, 0.1768], ["Hg", "2a", 0.25, 0.25, 0.6577], ["Np", "2b", 0.25, 0.75, 0.828], ["Br", "4e", 0.25, 0.5156, 0.8305], ["Br", "4f", 0.0054, 0.25, 0.3522], ["Br", "4f", 0.5048, 0.25, 0.9801]], "relaxed_in": "r²SCAN+U (U = 1 eV on Np)", "starting_structure": "a calculated one from the Alexandria database"}, "values": {"magnetic_order": "antiferromagnetic", "kind_of_order_is_decided_in_this_method": false, "net_moment_μB_per_formula_unit": 0.0, "site_moments_μB": {"Np": [2.99, -2.99], "Br2": [0.03, -0.03]}, "with_spin_orbit": {"sizes_of_spin_moments_μB": {"Np": 2.84}}, "without_it_on_the_same_k_points": {"sizes_of_spin_moments_μB": {"Np": 2.99}}, "list_of_orders": [{"order": "the ground state's order (spins opposed in none of the Np–Np pairs at 7.85 Å, none at 7.97 Å and all at 9.89 Å)", "energy_meV_per_magnetic_atom": -0.4}, {"order": "spins opposed in none of the Np–Np pairs at 7.85 Å, half at 7.97 Å and half at 9.89 Å", "energy_meV_per_magnetic_atom": -0.3}, {"order": "spins opposed in all of the Np–Np pairs at 7.85 Å, half at 7.97 Å and half at 9.89 Å", "energy_meV_per_magnetic_atom": -0.2}, {"order": "spins opposed in none of the Np–Np pairs at 7.85 Å, all at 7.97 Å and all at 9.89 Å", "energy_meV_per_magnetic_atom": -0.2}, {"order": "parallel spins", "energy_meV_per_magnetic_atom": 0}]}, "ground_state": {"method": "r²SCAN+U", "program": "dft", "energy_above_hull_meV_per_atom": 96}, "notes_on_the_results": {"notes": ["By their coarse meshes of k-points, the list's energies can be several meV off.", "The magnetic order is undecided, since the lowest states are too close to rank with confidence. One of them has a net moment of 3.0 μB per formula unit, and the values are for another. Spins are parallel out to 7.97 Å, and opposed in all of the Np–Np pairs at 9.89 Å and in all at 10.50 Å. The spins form (001) layers 3.6 to 6.9 Å apart, two up and two down. With its spins parallel, the net moment is 3.00 μB per formula unit, which counts the spin outside the spheres too. The spins lie 7.8 Å or more apart and hardly couple, so they would be paramagnetic at all but the lowest temperatures.", "This is the lowest state found from seven collinear starts. The list's distances and energies, per Np, are from rougher runs with fewer k-points, on the structure relaxed from parallel spins. With the full k-points, and relaxed only where that promised a gain, this state lies 0.4 meV per Np below parallel spins. Relaxing this order promised next to no gain, so its structure is the one to which the parallel start relaxed. In the rougher runs, an opposed order at −0.3 meV per Np has a gap in r²SCAN+U that is 0.06 eV wider than parallel spins'. The list leaves out further states, from −0.1 up.", "The electrons with a U may settle in several states, and this is the lowest that a search found in this cell."]}}